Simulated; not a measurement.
{"formula": "Li2TaN2F", "space_group": "Pmmn", "property": "spin–orbit splittings at the band edges", "method": {"name": "r²SCAN with spin–orbit coupling", "program": "dft", "known_error": "In our tests on 11 semiconductors with no atom heavier than tellurium, r²SCAN's split-off energies were typically 5% under the measured ones (in Carrier and Wei, arXiv:cond-mat/0403409), while its gaps are usually too narrow, and its spin splittings have had only one test against measurement (Sakano et al., arXiv:1205.3005)."}, "notes": ["The bands, and so the gap, were made self-consistent with spin–orbit coupling, with no atom moved.", "The crystal has an inversion, which with time reversal keeps every level twofold, so no band's spins are split.", "Coordinates of k are in the reciprocal axes of the conventional cell.", "The remaining notes are on the crystal's structure and ground state.", "The gap in r²SCAN is typically 20 to 30% too narrow, by our tests."], "structure": {"origin_choice": 2, "cell": {"a": 3.071, "b": 4.082, "c": 9.319}, "sites": [["Li", "2a", 0.25, 0.25, 0.079], ["Li", "2a", 0.25, 0.25, 0.7867], ["Ta", "2a", 0.25, 0.25, 0.3922], ["N", "2b", 0.25, 0.75, 0.4334], ["N", "2b", 0.25, 0.75, 0.7422], ["F", "2b", 0.25, 0.75, 0.0716]], "relaxed_in": "r²SCAN", "starting_structure": "a calculated one, made by putting other elements into a structure from the Materials Project or the Crystallography Open Database and relaxing it with the learned potential PET-OMat"}, "values": {"r²SCAN_gap_without_the_coupling_eV": 2.12, "r²SCAN_gap_with_the_coupling_eV": 2.09, "valence_top_at": "zone-boundary point k = (0, 0, 0.5)", "conduction_bottom_at": "near k = (0.46, 0.19, 0.49)", "valence_spin_splitting_meV": 0, "valence_spin_splitting_coefficient_α_eV_Å": 0, "conduction_spin_splitting_meV": 0, "conduction_spin_splitting_coefficient_α_eV_Å": 0}, "ground_state": {"method": "r²SCAN", "program": "dft", "energy_above_hull_meV_per_atom": 26, "magnetic_order": "none"}, "notes_on_the_results": {"notes": ["Without the coupling, neither edge is a threefold level that lies clear of the other bands, so no split-off energy is given."]}, "run_times": {"this_property": ["r²SCAN+SOC single point with band energies (12 atoms, 72 k-points, with a search for the band edges over many further k-points): 12 s on 16 vCPUs (Intel Xeon)."]}}